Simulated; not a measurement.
{"formula": "NaSrAs", "space_group": "P-62m", "property": "Seebeck coefficient against doping and temperature", "of": {"carriers": "holes"}, "method": {"name": "Boltzmann equation at a constant relaxation time, on HSE06's bands with spin–orbit coupling, as our own script fitted them to its levels and r²SCAN's", "program": "The DFT code and BoltzTraP2 26.3.1", "known_error": "In our only tests with gaps over 1 eV in r²SCAN, on three oxides and TiCoSb, whose gaps reach 2.2 eV, it fell short of all 14 measured coefficients, typically by a third."}, "notes": ["BoltzTraP2 interpolated the bands from 77 k-points that symmetry leaves distinct, and misses further points near the edges by about 2 meV.", "Each mass is that of one parabolic band with as many holes and the same conductivity or Seebeck coefficient.", "The values without an axis are for grains of all orientations side by side.", "While one sign of carrier conducts, the coefficient depends on how the relaxation time changes with energy, and not on its length. The second set of values has scattering in proportion to the density of states, which in doped crystals missed measurements by more, nearly always falling short, and sometimes had the wrong sign.", "Doping only moves the Fermi level in the static crystal's bands, which is crude at 10²¹ per cm³. Phonon drag and polarons are left out, and whether the crystal can be so doped or so heated isn't calculated.", "The remaining notes are on the crystal's structure and ground state.", "The gap in r²SCAN+rVV10 is typically 20 to 30% too narrow, by our tests."], "caution": "Some of these results are doubtful; see the notes after them.", "structure": {"cell": {"a": 7.79, "c": 4.57}, "sites": [["Na", "3f", 0.2416, 0, 0], ["Sr", "3g", 0.5842, 0, 0.5], ["As", "1b", 0, 0, 0.5], ["As", "2c", "1/3", "2/3", 0]], "relaxed_in": "r²SCAN+rVV10", "starting_structure": "a measured one from the Crystallography Open Database"}, "values": {"net_doping_per_cm3": [1e+18, 1e+19, 1e+20, 1e+21], "seebeck_coefficient_microvolt_per_K": {"300 K": [427, 237, 92, 55], "600 K": [559, 364, 193, 111], "900 K": [666, 469, 284, 156]}, "seebeck_coefficient_with_scattering_by_density_of_states_microvolt_per_K": {"300 K": [349, 163, 24, -28], "600 K": [461, 265, 88, -15], "900 K": [541, 344, 155, 17]}, "seebeck_coefficient_by_axis_microvolt_per_K": {"a": {"300 K": [442, 254, 114, 21], "600 K": [574, 378, 201, 65], "900 K": [654, 457, 267, 113]}, "c": {"300 K": [422, 232, 83, 72], "600 K": [553, 358, 190, 130], "900 K": [670, 474, 291, 171]}}, "conductivity_over_relaxation_time_1e18_per_ohm_m_s": {"300 K": [0.055, 0.53, 3.7, 16], "600 K": [0.034, 0.33, 2.7, 15], "900 K": [0.022, 0.22, 2.0, 14]}, "conductivity_over_relaxation_time_by_axis_1e18_per_ohm_m_s": {"a": {"300 K": [0.02, 0.19, 1.6, 8.1], "600 K": [0.014, 0.14, 1.2, 6.5], "900 K": [0.0091, 0.091, 0.84, 5.2]}, "c": {"300 K": [0.13, 1.2, 8.0, 32], "600 K": [0.073, 0.71, 5.8, 32], "900 K": [0.047, 0.47, 4.3, 30]}}, "undoped_seebeck_coefficient_microvolt_per_K": {"900 K": -673}, "undoped_seebeck_coefficient_with_scattering_by_density_of_states_microvolt_per_K": {"900 K": -863}, "undoped_seebeck_coefficient_by_axis_microvolt_per_K": {"a": {"900 K": -814}, "c": {"900 K": -471}}, "undoped_conductivity_over_relaxation_time_1e18_per_ohm_m_s": {"900 K": 0.00026}, "undoped_conductivity_over_relaxation_time_by_axis_1e18_per_ohm_m_s": {"a": {"900 K": 0.00023}, "c": {"900 K": 0.00032}}, "undoped_carriers_of_each_sign_per_cm3": {"900 K": 1600000000000000.0}, "fermi_level_below_the_valence_band_top_eV": {"300 K": [-0.06, 0.0, 0.1, 0.26], "600 K": [-0.21, -0.09, 0.05, 0.23], "900 K": [-0.39, -0.21, -0.03, 0.19]}, "conductivity_mass_in_electron_masses": {"300 K": [0.51, 0.54, 0.76, 1.8], "600 K": [0.84, 0.86, 1.0, 1.9], "900 K": [1.3, 1.3, 1.4, 2.1]}, "seebeck_mass_in_electron_masses": {"300 K": [0.6, 0.61, 0.7, 1.9], "600 K": [0.83, 0.84, 0.98, 2.0], "900 K": [1.3, 1.3, 1.4, 2.2]}, "highest_power_factor_over_relaxation_time_1e10_W_per_m_K2_s": {"300 K": 4.8, "600 K": 18, "900 K": 33}, "doping_at_that_power_factor_per_cm3": {"300 K": 1e+21, "600 K": 1e+21, "900 K": 1e+21}, "seebeck_coefficient_at_that_power_factor_microvolt_per_K": {"300 K": 55, "600 K": 111, "900 K": 156}, "with_a_coefficient_of_at_least_100_microvolt_per_K": {"highest_power_factor_over_relaxation_time_1e10_W_per_m_K2_s": {"300 K": 3.6}, "doping_at_that_power_factor_per_cm3": {"300 K": 3e+19}, "seebeck_coefficient_at_that_power_factor_microvolt_per_K": {"300 K": 150}}, "gap_of_these_bands_eV": 1.56}, "ground_state": {"method": "r²SCAN+rVV10", "program": "dft", "energy_above_hull_meV_per_atom": 0, "magnetic_order": "none"}, "notes_on_the_results": {"notes": ["The bands are r²SCAN's, corrected by a fit to HSE06's own levels at 51 k-points. Near the edges the fit misses a point that is left out of it by about 4 meV, on average.", "The bands have a gap of 1.56 eV, against a gap of 1.47 eV in r²SCAN with spin–orbit coupling.", "Within 0.3 eV of their top, the valence bands have maxima at Γ (one valley) and at Γ (one valley, 0.16 eV lower).", "The undoped values hang on the gap, and the coefficient above all on the assumption that electrons and holes have the same relaxation time. At 900 K they hold only for a perfect crystal, since a real one's defects can outnumber so few carriers. At 900 K the coefficient can be tens of μV/K off, since the sums count no state over 18 kT from the Fermi level. At 300 and 600 K the gap is too wide for the sums to give them.", "The highest power factor is sought among the dopings of 10¹⁷ to 10²¹ per cm³ that give the coefficient the carriers' own sign, and leave the Fermi level within 0.5 eV of the gap. At 300, 600 and 900 K it is still rising at one of those limits. At 300 K its coefficient is under 100 μV/K in size, so the carriers' own conduction of heat would leave a poor thermoelectric."]}, "run_times": {"this_property": ["r²SCAN single point, 2 runs (9 atoms): 9 s (45 k-points) and 12 s (200 k-points) on 4 vCPUs (AMD EPYC).", "r²SCAN single point with band energies, 2 runs (9 atoms, 45 k-points): 9 s (bands at 3 k-points) and 21 s (bands at 52 k-points) on 4 vCPUs (AMD EPYC).", "r²SCAN+SOC single point with band energies, 3 runs (9 atoms, 45 k-points): from 14 s (bands at 25 k-points) to 22 s (bands at 50 k-points) on 16 vCPUs (AMD EPYC), summing to 50 s.", "r²SCAN+SOC single point with band energies, 3 runs (9 atoms, 45 k-points): from 19 s (bands at 3 k-points) to 27 s (bands at 9 k-points) on 4 vCPUs (AMD EPYC), summing to 67 s.", "Gaussian-process model of a hybrid's correction to the bands, 4 runs: 1 to 2 s each on 4 vCPUs (AMD EPYC), summing to 5 s.", "HSE06+SOC single point with band energies, 3 runs (9 atoms, 36 k-points, light settings): from 3.1 min (bands at 12 k-points) to 5.5 min (bands at 18 k-points) on 16 vCPUs (AMD EPYC), summing to 13 min.", "BoltzTraP2, band interpolation and Boltzmann transport (9 atoms, 18 bands, 77 irreducible k-points): 8 s on 4 vCPUs (AMD EPYC).", "BoltzTraP2, band interpolation and search for valleys (9 atoms, 18 bands, 77 irreducible k-points): 6 s on 4 vCPUs (AMD EPYC).", "Together these used 3.8 vCPU-hours."]}}